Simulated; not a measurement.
{"formula": "BaZrO3", "space_group": "Pm-3m", "property": "relaxed structure and ground state", "method": {"name": "rVV10", "program": "VASP 6.6.1", "in_general": "The crystal is relaxed with density functional theory in VASP, a plane-wave PAW code, using rVV10, a nonlocal van der Waals functional, with spin. DFT starts from a learned potential's guess (PET-MAD or PET-OMat) where that lies near the starting structure, and from the starting structure too where the guess goes far. A few collinear magnetic orders are tried wherever a moment survives, and the relaxation keeps the starting symmetry unless such an order lowers it. All this is at 0 K, for perfectly ordered crystals, without zero-point energy, spin–orbit coupling or a Hubbard U. VASP gives the energies, forces and stresses, and our own optimiser moves the atoms and the cell, with the stress corrected for the finite cutoff."}, "values": {"volume_Å3_per_atom": 15.26, "density_g_per_cm3": 6.02, "formation_energy_eV_per_atom": -3.533, "band_gap_eV": 3.17, "least_direct_gap_eV": 3.4, "magnetic_order": "none"}, "structure": {"cell": {"a": 4.242}, "sites": [["Ba", "1a", 0, 0, 0], ["Zr", "1b", 0.5, 0.5, 0.5], ["O", "3c", 0, 0.5, 0.5]], "relaxed_in": "rVV10", "starting_structure": "a measured one from the Crystallography Open Database", "before_relaxation": {"space_group": "Pm-3m", "cell": {"a": 4.191}, "sites": [["Ba", "1a", 0, 0, 0], ["Zr", "1b", 0.5, 0.5, 0.5], ["O", "3c", 0, 0.5, 0.5]]}}, "measured": ["Measured at an unlisted temperature: a = 4.191 Å (Levin et al., Journal of Solid State Chemistry 175, 170, 2003; COD 1532743). The relaxed volume is 3.7% larger."], "notes_on_the_results": {"notes": ["Relaxed BaZrO₃: space group Pm-3m, 5 atoms in the primitive cell, 15.26 Å³ per atom, 6.02 g/cm³", "Neighbours: Ba has 12 O at 3.00 Å [BaO₁₂ cuboctahedron]. Zr has 6 O at 2.12 Å [ZrO₆ octahedron]. O has 2 Zr at 2.12 Å (180° apart) and 4 Ba at 3.00 Å. The shortest Ba–Zr distance is 3.67 Å.", "Formation energy: −3.533 eV per atom, from bcc Ba (space group Im-3m), hcp Zr (space group P6_3/mmc) and O₂ molecules.", "Magnetism: no moments survive from a start with parallel spins.", "Band gap (rVV10): 3.17 eV, indirect, from R to Γ. The least direct gap is 3.40 eV, at Γ."]}, "run_times": {"this_calculation": ["VASP, rVV10 single point, 2 runs (5 atoms): 19 s (256 k-points) and 27 s (54 k-points, spin-polarised, light settings) on 16 vCPUs (AMD EPYC).", "The learned potential PET-OMat, finite-difference Hessian to precondition DFT's relaxation (5 atoms): 9 s on 4 vCPUs (AMD EPYC).", "VASP, rVV10 relaxation (5 atoms, 54 k-points, 3 steps): 32 s on 16 vCPUs (AMD EPYC).", "VASP, rVV10 single point with band energies (5 atoms, 108 k-points, bands at 52 k-points): 25 s on 16 vCPUs (AMD EPYC).", "Together these used 28 vCPU-minutes."]}}